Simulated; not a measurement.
{"formula": "Cs2RbBiCl6", "space_group": "P2_1/c", "property": "effective masses", "method": {"name": "r²SCAN+rVV10 without spin–orbit coupling or phonons, as the bare bands' conductivity masses, averaged over each edge's carriers at 300 K", "program": "The DFT code and BoltzTraP2 26.3.1"}, "notes": ["A carrier's mass is the harmonic mean over directions.", "The distance to the next band is the least at one k-point, among the states within 0.1 eV of the edge.", "Spin–orbit coupling on its heavy atoms can change the masses markedly.", "Spin–orbit coupling splits a degenerate valence top, and can make the holes' density-of-states mass lighter.", "Coordinates of k are in the reciprocal axes of the conventional cell.", "The remaining notes are on the crystal's structure and ground state.", "Without spin–orbit coupling, the gap in r²SCAN+rVV10 of a compound of Pb, Bi or Po can be far wider than the real one, as it is in PbTe and Bi₂Te₃.", "With spin–orbit coupling a gap in r²SCAN+rVV10 is usually too narrow, so it needn't be nearer the real one than the gap without."], "caution": "Some of these results are doubtful; see the notes after them.", "structure": {"cell": {"a": 7.621, "b": 8.342, "c": 13.735, "beta": 124.2}, "sites": [["Cs", "4e", 0.2802, 0.0752, 0.7519], ["Rb", "2a", 0, 0, 0], ["Bi", "2d", 0.5, 0, 0.5], ["Cl", "4e", 0.1834, 0.0229, 0.2689], ["Cl", "4e", 0.2431, 0.671, 0.0399], ["Cl", "4e", 0.3791, 0.219, 0.0459]], "relaxed_in": "r²SCAN+rVV10", "starting_structure": "a calculated one from the Alexandria database"}, "values": {"electron_mass_mₑ": 1.6, "electron_masses_by_direction_mₑ": {"along b": 1.3, "at 9° from c": 1.6, "at 9° from the normal to the bc plane": 2.2}, "electron_density_of_states_mass_mₑ": 1.5, "effective_density_of_conduction_states_at_300_K_per_cm3": 4.5e+19, "conduction_bottom_at": "zone-boundary point k = (0.5, 0, −1)", "distance_to_the_next_conduction_band_eV": 0.01, "hole_mass_mₑ": 3.8, "hole_masses_by_direction_mₑ": {"normal to the ab plane": 3.4, "along b": 3.7, "along a": 4.6}, "hole_density_of_states_mass_mₑ": 4.9, "effective_density_of_valence_states_at_300_K_per_cm3": 2.7e+20, "valence_top_at": "zone-boundary point k = (0, 0.5, 0.5)", "distance_to_the_next_valence_band_eV": 0.0}, "ground_state": {"method": "r²SCAN+rVV10", "program": "dft", "energy_above_hull_meV_per_atom": 21, "magnetic_order": "none"}, "notes_on_the_results": {"notes": ["Two bands meet at the valence top, to within 5 meV.", "The remaining notes are on the crystal's structure and ground state.", "Learned potentials relaxed some other structures of this formula and put them higher, and DFT didn't calculate them, so one may still be lower."], "on_the_method": {"known_error": "We have no test on bands as narrow as its holes', whose masses depend strongly on the functional, and whose real carriers often hop as small polarons."}}, "run_times": {"this_property": ["r²SCAN+rVV10 single point with band energies, 5 runs (20 atoms, 18 k-points): from 17 s (bands at 25 k-points) to 71 s (bands at 320 k-points) on 16 vCPUs (Intel Xeon), summing to 3.8 min.", "BoltzTraP2, band interpolation and Boltzmann transport (20 atoms, 8 bands, 433 irreducible k-points): 3 s on 4 vCPUs (AMD EPYC).", "Together these used 61 vCPU-minutes."]}}